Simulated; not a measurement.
{"formula": "CeP2O6F2", "space_group": "P-3m1", "property": "band gap", "method": {"name": "HSE06, without phonons or spin–orbit coupling, but for the values that name the coupling", "program": "dft", "known_error": "In our three tests on gaps that end in an empty f level, HSE06 without spin–orbit coupling lay 0 to 1.1 eV above the measured optical gap."}, "caution": "The crystal's structure or ground state is in some doubt; see the notes after the results.", "structure": {"cell": {"a": 5.784, "c": 5.218}, "sites": [["Ce", "1a", 0, 0, 0], ["P", "2d", "1/3", "2/3", 0.3077], ["O", "6i", 0.1875, 0.8125, 0.2318], ["F", "2d", "1/3", "2/3", 0.6057]], "relaxed_in": "r²SCAN+rVV10", "starting_structure": "a calculated one, made by putting other elements into a structure from the Materials Project or the Crystallography Open Database and relaxing it with the learned potential PET-OMat"}, "values": {"band_gap_eV": 3.12, "gap_type": "indirect, but nearly direct", "valence_top_at": "Γ", "conduction_bottom_at": "A", "least_direct_gap_eV": 3.15, "least_direct_gap_at": "Γ", "band_gap_with_spin_orbit_eV": 3.03}, "ground_state": {"method": "r²SCAN+rVV10", "program": "dft", "energy_above_hull_meV_per_atom": 0, "band_gap_eV": 1.59, "magnetic_order": "none"}, "notes_on_the_results": {"notes": ["The gap with spin–orbit coupling is HSE06's, less the 0.09 eV that the coupling takes from the gap in r²SCAN on this structure.", "The remaining notes are on the crystal's structure and ground state.", "The crystal's relaxation moved far from the starting structure."]}, "run_times": {"this_property": ["HSE06 single point with band energies (11 atoms, 80 k-points, bands at 4 k-points): 58 s on 16 vCPUs (AMD EPYC).", "r²SCAN single point, 2 runs (11 atoms): 6 s (80 k-points) and 11 s (336 k-points) on 4 vCPUs (AMD EPYC).", "r²SCAN single point with band energies, 2 runs (11 atoms, 80 k-points): 7 s (bands at 6 k-points) and 10 s (bands at 52 k-points) on 4 vCPUs (Intel Xeon).", "r²SCAN+SOC single point with band energies (11 atoms, 80 k-points, with a search for the band edges over many further k-points): 5 s on 16 vCPUs (Intel Xeon).", "Together these used 19 vCPU-minutes.", "Of these, the runs added for a study of the band edges with spin–orbit coupling (methods run: r²SCAN, r²SCAN+SOC) used 3.6 vCPU-minutes.", "A calculation may also rest on runs that weren't added for it."]}}